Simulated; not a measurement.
{"formula": "CaNi2Ge2", "space_group": "I4/mmm", "property": "vacancy", "of": {"defect": "Ni vacancy", "charge": 0}, "method": {"name": "r²SCAN supercell, relaxed in a fixed cell", "program": "dft", "known_error": "In 25 pure metals the vacancy's energy was 0.3 eV from the measured one on average and up to 1.1 eV off; no alloy or metallic compound was checked, and of magnetic compounds only two oxides, whose O vacancies were 0.3 and 0.9 eV too high."}, "notes": ["It is in a supercell of 60 atoms that repeats every 10.0 Å.", "In the compound the chemical potential of Ni is at most its element's, and wherever it is lower, the vacancy costs less by as much."], "structure": {"cell": {"a": 4.044, "c": 9.999}, "sites": [["Ca", "2a", 0, 0, 0], ["Ni", "4d", 0, 0.5, 0.25], ["Ge", "4e", 0, 0, 0.3683]], "relaxed_in": "r²SCAN", "starting_structure": "a calculated one from the Materials Project"}, "values": {"formation_energy_with_its_atom_put_in_its_element_eV": 0.94, "the_same_with_no_atom_moved_eV": 1.16, "element_as": "ferromagnetic fcc Ni (space group Fm-3m)", "change_of_net_moment_muB": 0.0}, "ground_state": {"method": "r²SCAN", "program": "dft", "energy_above_hull_meV_per_atom": 0, "magnetic_order": "none"}, "notes_on_the_results": {"notes": ["Relaxing moves the nearest atoms: 4 Ge by 0.17 Å inwards.", "A learned potential (PET-OMat) gave DFT its first guess, and found no other low minimum by pushing the atoms around this vacancy."]}, "run_times": {"this_property": ["The learned potential PET-OMat, relaxations of a supercell with a vacancy (59 atoms, 1 defect position): 33 s on 16 vCPUs (AMD EPYC).", "r²SCAN relaxation in a fixed cell, 2 runs (16 k-points): 34 s (60 atoms, 4 steps) and 36 s (59 atoms, 5 steps) on 16 vCPUs (AMD EPYC).", "r²SCAN single point, 4 runs (59 atoms): from 26 s (16 k-points) to 2.0 min (144 k-points) on 16 vCPUs (AMD EPYC), summing to 4.3 min.", "r²SCAN single point, 2 runs (5 atoms): 3 s (192 k-points) and 5 s (1,728 k-points) on 4 vCPUs (AMD EPYC 9R45).", "Together these used 97 vCPU-minutes.", "Its runs, timed or not, include those on the perfect crystal, but not any shared ones behind its element's energy."]}}